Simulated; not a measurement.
{"title": "Selective deposition: Mo(PhEt)₂ [bis(ethylbenzene)molybdenum] on a layer of the inhibitor hexyne [3-hexyne] on bare Mo(110)", "layer": {"each_molecule_binds_by": "hexyne → C₆H₉* + ½ H₂", "molecules_in_the_full_cell": 5, "molecules_per_nm2": 3.3, "note": "The layer is taken as given here, whether or not it would form and last at a process's temperature."}, "notation": "A star marks what is bound to the surface, and an inhibitor's group is written as its formula in square brackets.", "series": [{"series": "Selective deposition: Mo(PhEt)₂ [bis(ethylbenzene)molybdenum] on a layer of hexyne [3-hexyne] on each surface", "what_changes": "the surface"}, {"series": "Selective deposition: each precursor on a layer of hexyne [3-hexyne] on bare Mo(110)", "what_changes": "the precursor"}, {"series": "Selective deposition: Mo(PhEt)₂ [bis(ethylbenzene)molybdenum] on a layer of each inhibitor on bare Mo(110)", "what_changes": "the inhibitor"}], "method": {"slab": "The slab was cut from the bulk crystal, with 4 atomic layers. The lowest 2 are held at the bulk's places. Its pattern was then repeated in a wider cell. Learned potentials proposed the layer's packing. For this record DFT relaxed all but the 44 held atoms of the slab's 163 (Mo₈₈C₃₀H₄₅), in a periodic cell of 12.96 by 13.34 Å at 117° (1.54 nm²) that is 32.5 Å high. Those atoms and that height are the full layer's.", "dft": "Plane-wave PAW DFT, with a cutoff of 510 eV (around which the plane waves fade out), a 2×2 mesh of k-points shifted from Γ by 0.5 and 0.5 of a step, Gaussian smearing of 0.2 eV and a dipole correction. Each gas is one molecule in a box, at the same cutoff. Structures were converged on r²SCAN+rVV10's own forces, to 0.05 eV/Å, or at worst 0.1, unless a doubt says otherwise, by our optimiser, in which a learned potential only chooses the next point. Each energy is then a single point with a search for lower electronic states, magnetic ones included. The values in optB88-vdW and rev-vdW-DF2 are such single points on r²SCAN+rVV10's structures, and not those methods' own minima or saddles. The values on a finer k-mesh are single points on the same structures.", "search": "The structures were proposed by the potential PET-MAD (PET-MAD-S 1.6, learned from r²SCAN without spin), with D3(BJ) added. For binding, the whole precursor was dropped on the layer from up to 28 starts, and the lowest were briefly annealed with the layer. A reaction's own start counts as bound too, unless the potential's way in to it has a hump that would hinder it. A lower start behind such a hump is noted, or listed as a reaction if it binds by over 1.8 eV. Each search's energies count from the lowest, in DFT, of a few forms of the layer alone, among them any lower one that it had itself made. These reactions were searched, unless a note says otherwise: the sort that is fastest on the clean face and up to two others, at the roomiest places that the layer leaves, and the likeliest of a few sorts of attack on the inhibitor. For each, the precursor was lowered into the layer from up to 28 starts, held with its bonds half made, and annealed. The lowest structures were climbed to saddles, or scanned along those bonds. Where the top was low, the precursor was also drawn back out by stages, to look for a higher point on its way in. DFT then converged the best path's top and its products, but didn't follow the path between them. A saddle has a negative curvature in DFT along the reacting bonds, and may have soft unstable motions besides. Where none was reached, the top is a structure that springs held, without the springs' energy, which can lie above or below the true saddle. Where the way in has a top too, the values are for the one whose free energy at 500 K is estimated to be higher, and each rate takes whichever is higher by its own method and temperature. A second learned potential also annealed some of the best structures, and its structure is used where DFT found that clearly lower. A lower pose or path, or another reaction altogether, may exist.", "states": "All of these are r²SCAN+rVV10's, unless a key names another method. An atom's number is its place in the cell, and a bonded neighbour is any atom within about 1.3 times the sum of the covalent radii, which at a saddle can be a mere contact. Energies count from the surface before the step, with any arriving gas far away. Atoms' moments are Hirshfeld's. The dipole is the whole cell's, and is positive where its positive end is on top. The room above a site is the mean distance to the inhibitors' nearest heavy atom from points 1.5, 3 and 4.5 Å above it, each counted up to 6 Å. Positions are those of the precursor and the atoms that hold it, with the vacuum along +z.", "rates": "Rates are by transition-state theory, from each named method's energies on r²SCAN+rVV10's structures, with a value for each temperature. The spread is the range of the methods' logarithms. rev-vdW-DF2 and optB88-vdW are close kin, so their agreement shows little. Gases are ideal, with their translation, rigid rotation, symmetry number and spin. Estimated vibrations come from a rule of ours, which turns a gas's rigid motions into soft vibrations and is fitted to calculated ones, so their prefactors are only typical ones. On 919 calculated states, most of them outside that fit, it misses the free energy's thermal part by 12% on average (about 13-fold in a rate at 280 °C), and by far more with bulky ligands, so it's shifted to match a like calculated state where there is one. For a bulky precursor that is bonded or reacting on an insulator's layer, that shift instead comes from fits of ours to how tightly its structure is held, made on about 4,000 calculated states. With each face left out in turn, they miss those states' thermal part by 5% on average (about threefold in a rate at 250 °C). They're less sure in the most crowded states, and at a top that is no saddle. On a conductor's layer the same fits are used, and are less sure, since they were made on insulators. They're corrected there by half of their mean miss on the clean face, for that precursor or else for others. Every site is taken to cover 0.2 nm², to match the calculated one, to ignore its neighbours and to trap each molecule that strikes it while it's empty. Desorption follows from that by detailed balance. “At once” marks a constant over kT/h, about 10¹³ s⁻¹, where this theory fails and no spread is given. A reaction's rate is how fast an unreacted site is converted for good, if that were its only reaction. A product can fall back until its by-product leaves, or until a further step uses it up, which is assumed to take a second. Only the time that a site spends unreacted is counted, so a rate can exceed that step's. An H atom that splits off an arriving molecule on a metal is assumed not to return. The rate includes the wait for a molecule, so it can't exceed the collisions, and methods that all reach that limit may still differ on the barrier. Tunnelling, other conformers and a weakly bound molecule's free gliding are left out, so the spread isn't the whole error. These are single steps on an ideal face, and not rates of growth."}, "known_errors": ["This method's transition states missed our check against measurements: r²SCAN+rVV10 put 18 of 19, mostly of small molecules on silicon and metals, lower against the gas than experiments do, and was off by 0.38 eV on average (76% of their mean size, or 3.7 decades in a rate at 250 °C), and rev-vdW-DF2 by 0.30 eV (59%). A second check judged r²SCAN+rVV10's mean errors by pass marks that we fixed beforehand. Its measurements are mostly of small molecules, and its desorptions mostly of weakly bound ones, near 200 K. The 55 free-energy barriers to desorption from metals were 22% off, mostly too high, which passes, but is no better than guessing one value for all (rev-vdW-DF2 was 30% off, mostly too low, and misses). Without Au and Ag r²SCAN+rVV10's error is 32%, which would miss. The 31 on bare oxides and graphite were 18% off, which passes (rev-vdW-DF2 was 29% off, and misses). The 20 prefactors of desorption were 1.5 decades off, mostly too high, which only just passes, but is no better than guessing one value for all. The 16 free-energy barriers to a first reaction on metals were 26% off, mostly too low, which misses (rev-vdW-DF2 was 26% off, mostly too low, and misses). The 14 free-energy barriers to a layer's decomposition on metals were 51% off, mostly too high, which misses, and is no better than guessing one value for all (rev-vdW-DF2 was 50% off, and misses). The worst was four times too high, in a perfect layer that left its fragments no free site, and 3 more layers gave no value. The 10 chances that a precursor reacts at a collision were 4.2 decades off, too high in 8, which misses, and is no better than guessing one value for all (rev-vdW-DF2 was 4.0 decades off, too high in 8, and misses). About half of those references are our estimates from the dose that saturates a face, whereas the calculation is for its best site. The 12 chances that H₂ or CH₄ reacts at a collision with a metal were 1.6 decades off, too high in 12, which passes (rev-vdW-DF2 was 1.0 decades off, too high in 10, and passes). The 43 full layers' densities were 27% off, which misses. On metals the outcome was right for 42 of 43 molecules that react on heating, and 18 of 27 that leave whole, which misses. Another 5 of its slowest cases hadn't ended. No rate was checked for a precursor of Mo, Ru or Hf, on a native oxide, or for any precursor on a layer.", "The layer is one packing in a small periodic cell, on an ideal slab, and a missing molecule repeats in every cell. A real layer has a range of gaps, and boundaries and dirt, and can spread aside to make room. A co-reactant can also change it, as by hydrolysing a silane's remaining ligands. So these numbers don't say whether a real film grows. No barrier in a layer has been checked against a measurement.", "Forty cases on layers were searched again, from another seed and with twice the effort. In r²SCAN+rVV10, 76 bound states moved by 0.06 eV on average (5% of the binding), and three were lower by 0.2 to 0.9 eV. 126 reactions' tops moved by 0.15 eV (13% of their mean distance from the gas's level): 12 were lower by 0.2 to 1.3 eV, and 14 higher by 0.2 to 1.0. So the fastest rate at 250 °C moved over a hundredfold on 17 of 75 faces. Both searches share their potentials and their rules for sites, and can miss the same path.", "Outside the rates, energies are electronic ones, extrapolated to no smearing, with no zero-point, thermal or entropy terms and no spin–orbit coupling. They hold for this slab and coverage, and the slab's size wasn't varied for this case.", "These are calculated steps on ideal slabs, and no forecast of whether or where a film grows, even where the methods agree. A rule that we built on such steps called 22 of 50 published cases of selective deposition rightly (44%), where always saying “no selectivity” gets 25."], "on_the_full_layer": {"doubts": ["Some of these results are doubtful; see the notes after them."], "the_layer_alone": {"room_above_the_roomiest_site_Å": 2.3, "work_function_eV": 3.39, "dipole_e_Å": 1.23}, "binding": {"value": {"quantity": "adsorption energy of the whole precursor, which is negative where it binds", "eV": {"r²SCAN+rVV10": -0.84, "optB88-vdW": -1.02, "rev-vdW-DF2": -0.73, "r²SCAN+rVV10 on a finer k-mesh": -0.84}, "agreement": "The slab's 3 methods with dispersion agree on the sign, and span 0.29 eV, or 35% of r²SCAN+rVV10's value."}, "held_by": "no bond or hydrogen bond, going by distances", "shortest_distances_Å": {"its Mo to an inhibitor's H": 3.23}, "height_of_its_Mo_above_the_undisturbed_layer's_highest_heavy_atom_Å": 3.2, "bader_charge_of_the_bound_molecule_e": 0.14}, "reactions": [{"sort": "scission of one of its C–H bonds", "equation": "Mo(PhEt)₂ → C₁₆H₁₉Mo* + H*, by C–H scission"}, {"sort": "scission of its Mo–PhEt bond", "equation": "Mo(PhEt)₂ → Mo(PhEt)* + PhEt*"}], "not_searched": ["No attack on the inhibitor was searched, since none of the usual sorts suits it and this precursor."], "rates": {"celsius": [150, 250, 350], "gas_pressure_Pa": 10, "log10_collisions_with_a_site_per_second": [4.2, 4.1, 4.1], "the_whole_molecule": {"vibrations": "estimated", "entropy_of_adsorption_J_per_mol_K_at_250_C_and_1_bar": -202, "desorption": {"log10_prefactor_per_second_at_250_C": 18.4, "arrhenius_activation_energy_eV_at_250_C": {"r²SCAN+rVV10": 0.73, "rev-vdW-DF2": 0.61, "optB88-vdW": 0.91}, "log10_rate_constant_per_second": {"r²SCAN+rVV10": [9.7, 11.4, 12.5], "rev-vdW-DF2": [11.1, 12.6, "at once"], "optB88-vdW": [7.6, 9.7, 11.1], "spread": [3.5, 2.9, null]}}, "log10_share_of_sites_taken_if_it_did_not_react": {"r²SCAN+rVV10": [-5.6, -7.3, -8.4], "rev-vdW-DF2": [-7.0, -8.4, -9.4], "optB88-vdW": [-3.4, -5.6, -7.0], "spread": [3.6, 2.8, 2.4]}}, "reactions": [{"equation": "Mo(PhEt)₂ → C₁₆H₁₉Mo* + H*, by C–H scission"}, {"equation": "Mo(PhEt)₂ → Mo(PhEt)* + PhEt*"}]}, "notes_on_the_results": {"doubts": ["The relaxation of the free precursor ran out of steps, with a largest force of 0.04 eV/Å."]}}, "on_the_layer_with_one_molecule_missing": {"doubts": ["Some of these results are doubtful; see the notes after them."], "the_layer_alone": {"room_above_the_roomiest_site_Å": 2.9, "work_function_eV": 3.51, "dipole_e_Å": 1.14}, "binding": {"value": {"quantity": "adsorption energy of the whole precursor, which is negative where it binds", "eV": {"r²SCAN+rVV10": -0.85, "optB88-vdW": -1.05, "rev-vdW-DF2": -0.75, "r²SCAN+rVV10 on a finer k-mesh": -0.85}, "agreement": "The slab's 3 methods with dispersion agree on the sign, and span 0.30 eV, or 35% of r²SCAN+rVV10's value."}, "held_by": "no bond or hydrogen bond, going by distances", "shortest_distances_Å": {"its H to an inhibitor's H": 2.12}, "height_of_its_Mo_above_the_undisturbed_layer's_highest_heavy_atom_Å": 2.6, "bader_charge_of_the_bound_molecule_e": 0.17}, "reactions": [{"sort": "scission of one of its C–H bonds", "equation": "Mo(PhEt)₂ → C₁₆H₁₉Mo* + H*, by C–H scission"}, {"sort": "scission of its Mo–PhEt bond", "equation": "Mo(PhEt)₂ → Mo(PhEt)* + PhEt*", "outcome": "Its products didn't keep their bonds as DFT relaxed them."}], "not_searched": ["No attack on the inhibitor was searched, since none of the usual sorts suits it and this precursor."], "rates": {"celsius": [150, 250, 350], "gas_pressure_Pa": 10, "log10_collisions_with_a_site_per_second": [4.2, 4.1, 4.1], "the_whole_molecule": {"vibrations": "estimated", "entropy_of_adsorption_J_per_mol_K_at_250_C_and_1_bar": -202, "desorption": {"log10_prefactor_per_second_at_250_C": 18.4, "arrhenius_activation_energy_eV_at_250_C": {"r²SCAN+rVV10": 0.73, "rev-vdW-DF2": 0.64, "optB88-vdW": 0.94}, "log10_rate_constant_per_second": {"r²SCAN+rVV10": [9.7, 11.4, 12.5], "rev-vdW-DF2": [10.8, 12.3, "at once"], "optB88-vdW": [7.2, 9.4, 10.8], "spread": [3.6, 2.9, null]}}, "log10_share_of_sites_taken_if_it_did_not_react": {"r²SCAN+rVV10": [-5.5, -7.3, -8.4], "rev-vdW-DF2": [-6.6, -8.2, -9.2], "optB88-vdW": [-3.1, -5.3, -6.8], "spread": [3.5, 2.9, 2.4]}}, "reactions": [{"equation": "Mo(PhEt)₂ → C₁₆H₁₉Mo* + H*, by C–H scission"}]}, "notes_on_the_results": {"doubts": ["The relaxation of the free precursor ran out of steps, with a largest force of 0.04 eV/Å."]}}, "run_times": ["annealing of the layer with the learned potential PET-MAD and D3(BJ), 2 runs (148 to 163 atoms): 433 to 744 s each on 16 vCPUs (AMD EPYC).", "search for the precursor's poses on the layer with the learned potential PET-MAD and D3(BJ), 2 runs (185 to 200 atoms): 750 to 1,099 s each on 16 vCPUs (AMD EPYC, Intel Xeon).", "search for the precursor's reaction in the layer with the learned potential PET-MAD and D3(BJ), 4 runs (185 to 200 atoms): 2,766 to 5,627 s each on 16 vCPUs (AMD EPYC).", "r²SCAN+rVV10 relaxation of a molecule in the DFT code, with the learned potential PET-MAD choosing the steps, 2 runs (37 atoms): 326 to 359 s each on 16 vCPUs (AMD EPYC).", "r²SCAN+rVV10 single point of a molecule in the DFT code, with a search for lower electronic states, 2 runs (37 atoms): 54 to 69 s each on 16 vCPUs (AMD EPYC).", "r²SCAN+rVV10 relaxation, with the learned potential PET-MAD choosing the steps, 16 runs (148 to 200 atoms): 89 to 2,662 s each on 16 vCPUs (AMD EPYC, Intel Xeon).", "anneals by molecular dynamics, and relaxations with a learned potential, and not DFT, 6 runs (185 to 200 atoms): 184 to 245 s each on one shared H100.", "r²SCAN+rVV10 single point, with a search for lower electronic states, 9 runs (148 to 200 atoms): 1,500 to 4,894 s each on 16 vCPUs (AMD EPYC, Intel Xeon).", "r²SCAN+rVV10 search for a saddle in the DFT code, with the learned potential PET-MAD choosing the steps, 4 runs (185 to 200 atoms): 419 to 1,085 s each on 16 vCPUs (AMD EPYC, Intel Xeon).", "r²SCAN+rVV10 held relaxation, with the learned potential PET-MAD choosing the steps (200 atoms): 428 s on 16 vCPUs (AMD EPYC).", "rev-vdW-DF2 single point, with a search for lower electronic states, 8 runs (148 to 200 atoms): 584 to 1,716 s each on 16 vCPUs (AMD EPYC, Intel Xeon).", "optB88-vdW single point, with a search for lower electronic states, 8 runs (148 to 200 atoms): 874 to 1,847 s each on 16 vCPUs (AMD EPYC, Intel Xeon).", "r²SCAN+rVV10 single point, with a search for lower electronic states, 9 runs (148 to 200 atoms): 851 to 2,723 s each on 60 vCPUs (AMD EPYC, Intel Xeon).", "rev-vdW-DF2 single point of a molecule in the DFT code, with a search for lower electronic states (37 atoms): 45 s on 16 vCPUs (Intel Xeon).", "optB88-vdW single point of a molecule in the DFT code, with a search for lower electronic states (37 atoms): 25 s on 16 vCPUs (AMD EPYC).", "rev-vdW-DF2 single point, with a search for lower electronic states (200 atoms): 334 s on 32 vCPUs (AMD EPYC).", "optB88-vdW single point, with a search for lower electronic states (200 atoms): 539 s on 32 vCPUs (AMD EPYC)."]}